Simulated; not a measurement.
{"formula": "Ag2SnTeSe2", "space_group": "Cmc2_1", "property": "refractive index and optical absorption", "method": {"name": "r²SCAN+rVV10 by independent particles, moved to HSE06's gap, without excitons, local fields, phonons or spin–orbit coupling", "program": "dft", "known_error": "In our tests on 54 crystals with direct gaps over 1.2 eV, it missed the refractive index measured below the gap by 3% on average, while Abbe numbers were about a quarter too high, and absorption near the edge was often only half the measured."}, "notes": ["The onsets share the error of HSE06's gap. In our tests on 80 compounds of Cu or Ag, HSE06 missed the measured gap by 0.35 eV on average, and was usually too narrow.", "The remaining notes are on the crystal's structure and ground state.", "The ground state's two gaps alone don't show whether spin–orbit coupling has inverted the bands.", "r²SCAN+rVV10 puts Cu's and Ag's filled d levels too high, so such a compound's gap is typically 0.6 to 1.1 eV too narrow, and can close."], "caution": "Some of these results are doubtful; see the notes after them.", "structure": {"cell": {"a": 12.781, "b": 7.557, "c": 7.246}, "sites": [["Ag", "8b", 0.1724, 0.1549, 0], ["Sn", "4a", 0, 0.3161, 0.4534], ["Te", "4a", 0, 0.3271, 0.8446], ["Se", "8b", 0.1682, 0.1672, 0.3611]], "relaxed_in": "r²SCAN+rVV10", "starting_structure": "a calculated one from the Alexandria database"}, "values": {"refractive_index_at_long_wavelengths": 3.11, "electronic_permittivity": 9.66, "refractive_index_at_589_nm": 3.05, "refractive_index_at_589_nm_by_polarisation": {"along a": 3.22, "along b": 3.11, "along c": 2.81}, "birefringence_at_long_wavelengths": 0.097, "birefringence_at_589_nm": 0.406, "abbe_number": null, "onset_of_direct_absorption_at_1_per_μm_eV": 0.77, "onset_above_band_gap_eV": 0.03, "onset_of_direct_absorption_at_10_per_μm_eV": 1.74, "direct_absorption_at_589_nm_per_μm": 20, "efficiency_of_an_ideal_solar_cell_0.5_μm_thick_by_direct_absorption_percent": 23.9}, "ground_state": {"method": "r²SCAN+rVV10", "program": "dft", "energy_above_hull_meV_per_atom": 61, "magnetic_order": "none"}, "notes_on_the_results": {"notes": ["Every transition is moved up by 0.50 eV, which makes the least direct gap 0.75 eV, as in HSE06. That is also its band gap.", "The transition across r²SCAN+rVV10's least direct gap, at Γ, is allowed: its Kane energy 2|p|²/m is 4.33 eV, as a mean over polarisations (0.00 along a, 5.7 along b and 7.3 along c). That is summed over the 2 transitions within about 0.03 eV of the lowest.", "Some polarisation reaches 1 per μm at 0.76 eV, and at 0.93 eV all of them do, a spread of 0.17 eV. By axis, it is first reached at 0.93 eV along a, 0.76 eV along b and 0.76 eV along c.", "Up to 8 eV, the mean ε₂, smoothed, has peaks of 5.8 at 2.0 eV, 7.8 at 3.8 eV, 9.0 at 4.9 eV and 7.6 at 6.4 eV.", "Light of 589 nm lies above the direct gap, so the index there is the real part of a complex one, which we haven't tested and which can change fast with the wavelength. The mean index doesn't rise from 656 nm to 486, where it is 3.38 and 2.99, so it has no Abbe number.", "Sunlight (AM1.5G) offers 57.9 mA/cm² above the band gap of 0.75 eV, of which a film 500 nm thick on a mirror, with no reflection at its front, absorbs 55.7. With only the radiative loss of a perfect absorber with that gap, a film's efficiency would be 23.9%. That is as uncertain as the absorption near the edge.", "The shift exceeds the gap that it corrects, so the strength of the absorption near the edge is uncertain. If p, d or f levels of Te form a band edge, spin–orbit coupling mixes them, which can shrink the spread between polarisations.", "Spin–orbit coupling, which is left out, narrows the least direct gap by 0.13 eV, and may move the onsets by as much."]}, "run_times": {"this_property": ["HSE06 single point with band energies, 2 runs (12 atoms, 60 k-points): 60 s (bands at 2 k-points) and 98 s (bands at 5 k-points) on 16 vCPUs (AMD EPYC).", "HSE06 single point (12 atoms, 60 k-points): 1.8 min on 16 vCPUs (AMD EPYC).", "r²SCAN+rVV10 single point with independent-particle optics, 2 runs (12 atoms, 90 k-points): 65 s (1 k-point for the optics, 16 empty bands) and 17 min (62 empty bands) on 4 vCPUs (AMD EPYC).", "Together these used 2.4 vCPU-hours."]}}